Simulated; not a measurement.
{"formula": "SrNi3Cu9", "space_group": "C2/m", "property": "orbital make-up of the electronic states", "method": {"name": "r²SCAN, with Löwdin's projections of the states", "program": "our DFT code", "known_error": "In our tests on 61 crystals, our DFT code and VASP agreed within 0.05 eV on a centre and 1 point on a share nine times in ten, but another choice of orbitals often changes a share by 10 to 60% of itself, and typically moves a centre by 0.1 eV, or by 0.3 for an early metal's d and 0.7 for a metal's p."}, "notes": ["Our DFT code projects the states on free atoms' orbitals, made orthogonal by Löwdin's method, and our own script averages over energy, so counts and shares are approximate.", "A shell's centre is the mean energy of the middle 80% of its filled states, over all its element's atoms, and its marks are the means around their 10% and 90% points. Its count includes its share of the bonds, so a formally empty shell has one too.", "Energies are from the Fermi level, and states are counted down to −12 eV. A shell may have gaps between its marks, so its centre is a mean and needn't be a level. Weight in a distant band can pull a mark far out, and the centre too.", "Densities of states are of both spins, and are converged to about 5%, except beside narrow peaks and in dips. Those at the Fermi level are averaged over about 0.1 eV, so beside a steep edge they take in its tail.", "The rest of the states lies in shells that aren't named, such as most elements' outer s, or in no orbital, as between the atoms. Most metals' empty p shells aren't projected on, so their neighbours' counts and shares take in part of that weight.", "The empty d shell of Sr is projected on for the shares, and not for the counts.", "The d shell of Sr is wide enough to take in part of the neighbours' states, so its weight at the Fermi level can be too high."], "values": {"filled_shells": {"Ni 3d": {"electrons_per_atom": 9.0, "centre_eV": -1.57, "lower_mark_eV": -3.6, "upper_mark_eV": -0.5}, "Cu 3d": {"electrons_per_atom": 9.8, "centre_eV": -2.96, "lower_mark_eV": -4.2, "upper_mark_eV": -1.6}}, "states_at_the_fermi_level_per_eV_per_atom": 0.42, "mean_states_per_eV_per_atom_in_ranges_from_the_fermi_level": {"−1.5 to 0 eV": 1.28, "−0.3 to 0 eV": 0.5, "0 to 0.3 eV": 0.4, "0 to 1.5 eV": 0.35}, "shares_at_the_fermi_level_percent": {"Ni 3d": 41, "Cu 3d": 18, "Sr 4d": 4, "the rest": 37}, "states_at_the_fermi_level_per_eV_per_atom_of_its_element": {"Sr 4d": 0.24, "Ni 3d": 0.74, "Cu 3d": 0.11}}, "structure": {"cell": {"a": 4.759, "b": 12.002, "c": 6.354, "beta": 111.13}, "sites": [["Sr", "2a", 0, 0, 0], ["Ni", "2c", 0, 0, 0.5], ["Ni", "4e", 0.25, 0.25, 0], ["Cu", "2d", 0, 0.5, 0.5], ["Cu", "8j", 0.1175, 0.3808, 0.2358], ["Cu", "8j", 0.1671, 0.1784, 0.3536]], "relaxed_in": "r²SCAN", "starting_structure": "a calculated one from the Alexandria database"}, "ground_state": {"method": "r²SCAN", "program": "our DFT code", "energy_above_hull_meV_per_atom": 53, "magnetic_order": "none"}, "notes_on_the_results": {"notes": ["Within 1.5 eV of the Fermi level the density of states, per eV and atom and averaged over about 0.1 eV, is highest (2.16) at −1.00 eV. Within 1.5 eV of the Fermi level it is lowest (0.29) at +0.75 eV."]}, "run_times": {"this_property": ["Our DFT code, r²SCAN single point with density of states, 2 runs (13 atoms, 486 k-points, 2,816-point k-mesh for the density of states): 96 s to 2.0 min each on 16 vCPUs (AMD EPYC).", "Of these, the runs added for the analysis of the shells (methods run: r²SCAN) used 32 vCPU-minutes.", "Of these, the runs added for the analysis of the Fermi level (methods run: r²SCAN) used 26 vCPU-minutes.", "A calculation may also rest on runs that weren't added for it."]}}